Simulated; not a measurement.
{"formula": "TaNb14Rh", "space_group": "Cmmm", "property": "orbital make-up of the electronic states", "method": {"name": "r²SCAN, with Löwdin's projections of the states", "program": "our DFT code", "known_error": "In our tests on 61 crystals, our DFT code and VASP agreed within 0.05 eV on a centre and 1 point on a share nine times in ten, but another choice of orbitals often changes a share by 10 to 60% of itself, and typically moves a centre by 0.1 eV, or by 0.3 for an early metal's d and 0.7 for a metal's p."}, "notes": ["Our DFT code projects the states on free atoms' orbitals, made orthogonal by Löwdin's method, and our own script averages over energy, so counts and shares are approximate.", "A shell's centre is the mean energy of the middle 80% of its filled states, over all its element's atoms, and its marks are the means around their 10% and 90% points. Its count includes its share of the bonds, so a formally empty shell has one too.", "Energies are from the Fermi level, and states are counted down to −12 eV, or −17 for Ta 5d and Nb 4d. A shell may have gaps between its marks, so its centre is a mean and needn't be a level. Weight in a distant band can pull a mark far out, and the centre too.", "Densities of states are of both spins, and are converged to about 5%, except beside narrow peaks and in dips. Those at the Fermi level are averaged over about 0.1 eV, so beside a steep edge they take in its tail.", "The rest of the states lies in shells that aren't named, such as most elements' outer s, or in no orbital, as between the atoms. Most metals' empty p shells aren't projected on, so their neighbours' counts and shares take in part of that weight.", "These states are calculated without spin–orbit coupling, which would split Ta 5d."], "values": {"filled_shells": {"Ta 5d": {"electrons_per_atom": 4.0, "centre_eV": -1.71, "lower_mark_eV": -3.6, "upper_mark_eV": -0.3}, "Nb 4d": {"electrons_per_atom": 4.2, "centre_eV": -1.73, "lower_mark_eV": -3.5, "upper_mark_eV": -0.3}, "Rh 4d": {"electrons_per_atom": 8.1, "centre_eV": -3.13, "lower_mark_eV": -4.0, "upper_mark_eV": -1.4}}, "states_at_the_fermi_level_per_eV_per_atom": 1.14, "mean_states_per_eV_per_atom_in_ranges_from_the_fermi_level": {"−1.5 to 0 eV": 1.37, "−0.3 to 0 eV": 1.43, "0 to 0.3 eV": 0.93, "0 to 1.5 eV": 0.69}, "shares_at_the_fermi_level_percent": {"Nb 4d": 78, "Ta 5d": 6, "Rh 4d": 2, "the rest": 14}, "states_at_the_fermi_level_per_eV_per_atom_of_its_element": {"Ta 5d": 1.14, "Nb 4d": 1.02, "Rh 4d": 0.41}}, "structure": {"cell": {"a": 6.558, "b": 9.387, "c": 9.187}, "sites": [["Ta", "2a", 0, 0, 0], ["Nb", "2c", 0.5, 0, 0.5], ["Nb", "2d", 0, 0, 0.5], ["Nb", "4e", 0.25, 0.25, 0], ["Nb", "4f", 0.25, 0.25, 0.5], ["Nb", "8n", 0, 0.2489, 0.2474], ["Nb", "8o", 0.2509, 0, 0.2463], ["Rh", "2b", 0.5, 0, 0]], "relaxed_in": "r²SCAN", "starting_structure": "a calculated one from the Alexandria database"}, "ground_state": {"method": "r²SCAN", "program": "our DFT code", "energy_above_hull_meV_per_atom": 18, "magnetic_order": "none"}, "notes_on_the_results": {"notes": ["Within 1.5 eV of the Fermi level the density of states, per eV and atom and averaged over about 0.1 eV, is highest (1.70) at the lower end of that range. Within 1.5 eV of the Fermi level it is lowest (0.49) at the upper end of that range.", "The remaining notes are on the crystal's structure and ground state.", "Another structure of this formula, one built by analogy with a form of Nb₁₄ReRh, in space group P4/mmm, lies 17 meV per atom below the crystal."]}, "run_times": {"this_property": ["Our DFT code, r²SCAN single point with density of states (16 atoms, 196 k-points, 1,008-point k-mesh for the density of states): 35 s on 16 vCPUs (AMD EPYC)."]}}